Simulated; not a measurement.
{"formula": "K3UF7", "space_group": "I4_1/a", "property": "electric field gradients and quadrupole couplings", "method": {"name": "r²SCAN+U (U = 1 eV on uranium)", "program": "dft", "known_error": "In our tests on 74 crystals, none a known magnet or with a U, 83 quadrupole couplings lay typically 10% from the measured ones, but small ones can be far off, and in four salts with nearly degenerate d orbitals Fe's Mössbauer splittings were mostly 1.6 to 3 times too large."}, "notes": ["The gradients are for atoms at rest. Vzz is the tensor's principal value of largest size. A coupling is the size of eQVzz/h, for the isotope's tabulated quadrupole moment Q (Stone, IAEA, INDC(NDS)-0833, 2021). A site's number counts its element's sites in the structure's order.", "Spin–orbit coupling is left out, which can move the gradients at and beside U. In our tests it moved some heavy elements' by next to nothing, and Bi's in Bi₂Se₃ by over half.", "The gradients are those of the magnetic state, whose order, uneven filling of the orbitals or slight distortion can give a site a gradient or an asymmetry that the structure's symmetry forbids. Where it makes a site's atoms differ, the largest is given. An NQR line leaves out the hyperfine field of that order, which would split it.", "The remaining notes are on the crystal's structure and ground state.", "The ground state's moments on uranium are the spins alone, without the orbital moments that spin–orbit coupling brings. The real moments on uranium, and their order, may be quite different, or they may vanish.", "In our tests on UO₂, CeO₂ and CeF₃, the gap in r²SCAN+U was about 1 to 3 eV too narrow (against the measured gaps in Chen and Kaltsoyannis, J. Phys. Chem. C 126, 11426, 2022; Lukens et al., Chemical Science, 2023; and Itoh et al., Journal of Luminescence, 2009).", "With spin–orbit coupling a gap in r²SCAN+U is usually too narrow, so it needn't be nearer the real one than the gap without.", "r²SCAN+U can choose the wrong magnetic order, or give one to a crystal that really has none."], "caution": "Some of these results are doubtful; see the notes after them.", "structure": {"origin_choice": 2, "cell": {"a": 9.22, "c": 18.077}, "sites": [["K", "4a", 0, 0.25, 0.125], ["K", "4b", 0, 0.25, 0.625], ["K", "16f", 0.2162, 0.0064, 0.4861], ["U", "8e", 0, 0.25, 0.3543], ["F", "8e", 0, 0.25, 0.4797], ["F", "16f", 0.0077, 0.3947, 0.2541], ["F", "16f", 0.0717, 0.4779, 0.3918], ["F", "16f", 0.0725, 0.4744, 0.8975]], "relaxed_in": "r²SCAN+U (U = 1 eV on uranium)", "starting_structure": "a measured one from the Crystallography Open Database"}, "values": {"sites": {"K1": {"Vzz_1e21_V_per_m2": -1.06, "asymmetry": 0.0, "Vzz_axis": "along c", "isotope": "39K", "quadrupole_coupling_size_MHz": 1.54, "highest_NQR_line_MHz": 0.772}, "K2": {"Vzz_1e21_V_per_m2": 0.133, "asymmetry": 0.0, "Vzz_axis": "along c (towards a neighbouring F)", "isotope": "39K", "quadrupole_coupling_size_MHz": 0.193, "highest_NQR_line_MHz": 0.097}, "K3": {"Vzz_1e21_V_per_m2": 1.65, "asymmetry": 0.68, "Vzz_axis": "at 78° to its shortest bond (to F)", "isotope": "39K", "quadrupole_coupling_size_MHz": 2.4, "highest_NQR_line_MHz": 1.29}, "U": {"Vzz_1e21_V_per_m2": null}, "F1": {"Vzz_1e21_V_per_m2": 2.52, "asymmetry": 0.74}, "F2": {"Vzz_1e21_V_per_m2": -2.73, "asymmetry": 0.99}, "F3": {"Vzz_1e21_V_per_m2": -3.1, "asymmetry": 0.59}, "F4": {"Vzz_1e21_V_per_m2": 1.74, "asymmetry": 0.95}}}, "ground_state": {"method": "r²SCAN+U", "program": "dft", "energy_above_hull_meV_per_atom": 20, "magnetic_order": "ferromagnetic", "kind_of_order_is_decided_in_this_method": false}, "notes_on_the_results": {"notes": ["In 10²¹ V/m², Vzz comes out as +19.9 (asymmetry 0.72) at U. That isn't given as a value, since the f shell may be partly filled, and this calculation can't be relied on for which of its orbitals are filled.", "Where the asymmetry is near 1, Vzz's sign and axis say little.", "The remaining notes are on the crystal's structure and ground state.", "The magnetic order is undecided, since the lowest states are too close to rank with confidence.", "The electrons with a U may settle in several states, and this is the lowest that a search found in this cell.", "The ground state's band edges weren't searched for again with spin–orbit coupling, so its gap with that may be too wide."]}, "run_times": {"this_property": ["r²SCAN+U single point with electric field gradients (44 atoms, 4×4×4 k-mesh, spin-polarised): 92 s on 16 vCPUs (AMD EPYC)."]}}